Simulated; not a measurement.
{"formula": "NaCu4(AsO4)3", "space_group": "C2/c", "property": "magnetic ordering temperature, exchange couplings and magnons", "method": {"name": "r²SCAN+U (U = 3 eV on Cu) fit to collinear orders' energies, with a classical Monte Carlo", "program": "The DFT code and UppASD 6.0.2", "known_error": "Our tests had too few crystals with such spins to give its error."}, "notes": ["The couplings are from the energies of collinear orders, with the relaxed crystal held. 59 runs were made, in cells of up to 80 atoms. The k-meshes have 12 to 24 points.", "The magnons are from linear spin-wave theory without anisotropy.", "Without a U, this fit gave KCuF₃ five times its measured temperature, so with spins on Cu its temperatures may be far too high.", "The Curie–Weiss temperature is much rougher than an ordering temperature, and can have the wrong sign where couplings compete.", "A coupling's neighbours are the number of such pairs that an atom of its first site has, on average.", "With the same couplings, quantum spins S would have mean-field and Curie–Weiss temperatures (S + 1)/S times as large as these classical ones.", "With a U the couplings and magnons may still be too strong. Classical spins order too low, which can hide that in the temperature.", "An element's sites are numbered as they come in the structure.", "The remaining notes are on the crystal's structure and ground state.", "In our tests on ten oxides and oxychlorides of divalent Cu, the gap in r²SCAN with a U missed measured ones by 0.4 eV on average, and was from 1.0 too narrow to 0.4 too wide.", "r²SCAN+U can choose the wrong magnetic order, or give one to a crystal that really has none."], "values": {"neel_temperature_K": 42, "mean_field_temperature_K": 117, "curie_weiss_temperature_K": -109, "model_keeps_the_order": true, "magnon_bandwidth_meV": 83, "fastest_magnon_speed_km_per_s": 11, "slowest_magnon_speed_km_per_s": 3.3, "mean_spins_with_what_they_induce_μB": {"Cu1": 1.0, "Cu2": 1.0, "Cu3": 1.0}, "chief_couplings": [{"pair": "Cu1–Cu2", "distance_Å": 2.97, "neighbours": 1, "spins": "opposed", "J_meV": -10.3}, {"pair": "Cu1–Cu2", "distance_Å": 6.33, "neighbours": 2, "spins": "opposed", "J_meV": -1.4}, {"pair": "Cu2–Cu3", "distance_Å": 3.39, "neighbours": 2, "spins": "opposed", "J_meV": 0.12}, {"pair": "Cu2–Cu3", "distance_Å": 5.74, "neighbours": 2, "spins": "parallel", "J_meV": 0.27}, {"pair": "Cu2–Cu3", "distance_Å": 5.96, "neighbours": 2, "spins": "parallel", "J_meV": 0.11}, {"pair": "Cu3–Cu3", "distance_Å": 3.4, "neighbours": 1, "spins": "parallel", "J_meV": 0.17}, {"pair": "Cu3–Cu3", "distance_Å": 5.34, "neighbours": 2, "spins": "opposed", "J_meV": 0.11}, {"pair": "Cu3–Cu3", "distance_Å": 5.66, "neighbours": 1, "spins": "parallel", "J_meV": 0.14}, {"pair": "Cu3–Cu3", "distance_Å": 5.85, "neighbours": 2, "spins": "parallel", "J_meV": 0.27}, {"pair": "Cu3–Cu3", "distance_Å": 6.16, "neighbours": 1, "spins": "parallel", "J_meV": -3.2}, {"pair": "Cu3–Cu3", "distance_Å": 6.37, "neighbours": 2, "spins": "opposed", "J_meV": -2.5}, {"pair": "Cu1–Cu3", "distance_Å": 3.61, "neighbours": 2, "spins": "opposed", "J_meV": -17.3}, {"pair": "Cu1–Cu3", "distance_Å": 5.07, "neighbours": 2, "spins": "opposed", "J_meV": -0.9}, {"pair": "Cu1–Cu3", "distance_Å": 5.32, "neighbours": 2, "spins": "parallel", "J_meV": 0.14}, {"pair": "Cu1–Cu3", "distance_Å": 5.72, "neighbours": 2, "spins": "parallel", "J_meV": 0.08}, {"pair": "Cu1–Cu3", "distance_Å": 7.21, "neighbours": 2, "spins": "parallel", "J_meV": -0.03}, {"pair": "Cu1–Cu1", "distance_Å": 3.67, "neighbours": 2, "spins": "opposed", "J_meV": -0.14}, {"pair": "Cu1–Cu1", "distance_Å": 7.33, "neighbours": 2, "spins": "parallel", "J_meV": 0.09}, {"pair": "Cu2–Cu2", "distance_Å": 5.38, "neighbours": 2, "spins": "parallel", "J_meV": -0.9}]}, "structure": {"cell": {"a": 12.039, "b": 12.409, "c": 7.327, "beta": 118.19}, "sites": [["Na", "4e", 0, 0.0062, 0.25], ["Cu", "4e", 0, 0.495, 0.25], ["Cu", "4e", 0, 0.7341, 0.25], ["Cu", "8f", 0.2195, 0.1565, 0.6399], ["As", "4e", 0, 0.2757, 0.25], ["As", "8f", 0.2262, 0.1179, 0.1194], ["O", "8f", 0.0428, 0.2005, 0.4628], ["O", "8f", 0.1034, 0.3762, 0.2579], ["O", "8f", 0.1186, 0.3894, 0.8286], ["O", "8f", 0.143, 0.1666, 0.8759], ["O", "8f", 0.1653, 0.0044, 0.6165], ["O", "8f", 0.2227, 0.1931, 0.3075]], "relaxed_in": "r²SCAN+U (U = 3 eV on Cu)", "starting_structure": "a measured one from the Crystallography Open Database"}, "ground_state": {"method": "r²SCAN+U", "program": "dft", "energy_above_hull_meV_per_atom": 0, "magnetic_order": "antiferromagnetic"}, "notes_on_the_results": {"notes": ["They are fitted to E = −Σ J e·e over pairs of unit vectors, so a positive J favours parallel spins. There are 34 couplings, out to 7.5 Å, which take in those of longer bonds. Of the couplings, 15 are too small to tell from none, and taken as none. The fit misses the energies by 0.03 meV per spin, where those energies span 27 meV per spin.", "All of one atom's couplings add up to: Cu1 +50.3, Cu2 +11.9, Cu3 +21.1 meV. In such a sum each counts as positive where it favours this order. In the model, parallel spins lie 27 meV per spin above this order, with the structure held.", "In the model this order is stable against every small turn, so no spiral, canting or other order lies lower."]}, "run_times": {"this_property": ["r²SCAN+U single point, 59 runs (spin-polarised): from 18 s (40 atoms, 24 k-points) to 94 s (80 atoms, 12 k-points) on 16 vCPUs (AMD EPYC), summing to 49 min.", "UppASD, classical Heisenberg Monte Carlo temperature scan with the model's ground state and spin waves (16 spins and 124 couplings per cell, supercells of some thousands of spins): 27 s on 16 vCPUs (AMD EPYC).", "Together these used 13 vCPU-hours."]}}